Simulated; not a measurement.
{"formula": "MnAlSi", "space_group": "P4/nmm", "property": "magnetic moments under pressure", "method": {"name": "r²SCAN, from cells of slightly less and more volume with the shape and atoms relaxed, at 0 K", "program": "dft", "known_error": "In our tests of r²SCAN on three strongly magnetic metals, the net moment's fall with pressure was within 12% of the measured one in two of them, but three times too small in YFe₂, and in 29 crystals whose d ln m/d ln V was 1 or more, another meta-GGA found no magnetic order in half, and typically differed by a factor of two in the rest."}, "notes": ["r²SCAN can give V, Cr or Mn moments that are too large, or that the real metal lacks, and may then make it far too soft. In one test, on ten metals in which a third or more of the atoms were of those elements and had at least 1 μB, three bulk moduli were 24 to 43% below the measured ones, and the rest within 18%.", "The remaining notes are on the crystal's structure and ground state.", "r²SCAN can give a metal moments that are too large, or that the real one lacks, and can choose the wrong order."], "caution": "The crystal's structure or ground state is in some doubt; see the notes after the results.", "values": {"log_moment_slope_with_log_volume": 1.55, "hydrostatic_bulk_modulus_GPa": 134}, "structure": {"origin_choice": 2, "cell": {"a": 3.78, "c": 5.849}, "sites": [["Mn", "2a", 0.75, 0.25, 0], ["Al", "2c", 0.25, 0.25, 0.3111], ["Si", "2c", 0.25, 0.25, 0.7334]], "relaxed_in": "r²SCAN", "starting_structure": "a calculated one from the Alexandria database"}, "ground_state": {"method": "r²SCAN", "program": "dft", "energy_above_hull_meV_per_atom": 40, "magnetic_order": "ferromagnetic"}, "notes_on_the_results": {"notes": ["With 2% less and more volume (steps of 0.02 in ln V), and the shape and atoms relaxed, in the same magnetic order, the pressure changes by +2.82 and −2.53 GPa, which is a bulk modulus of 134 GPa. Each 1% of volume changes a by 0.35% and c by 0.30%.", "The integral of the spin density's size, which is 0.84 μB per atom, changes by −2.92% when squeezed and by +3.27% when stretched, so d ln m/d ln V is 1.55. The net moment changes by −0.042 and +0.047 μB per formula unit.", "The remaining notes are on the crystal's structure and ground state.", "The crystal lies 40 meV per atom above another structure of this formula, one from our own calculations in space group P4/nmm too but with its atoms arranged differently."]}, "run_times": {"this_property": ["r²SCAN relaxation in a fixed cell, 5 runs (6 atoms, 972 k-points, spin-polarised): from 9 s (2 steps) to 28 s (4 steps) on 16 vCPUs (Intel Xeon), summing to 78 s."]}}